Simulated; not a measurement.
{"formula": "Y5Mg13Cu5", "space_group": "Cmcm", "property": "electric field gradients and quadrupole couplings", "method": {"name": "r²SCAN", "program": "dft", "known_error": "In our tests on 74 crystals, 83 quadrupole couplings of various elements lay typically 10% from the measured ones, and within 25% four times in five, though small ones can be far off."}, "notes": ["The gradients are for atoms at rest. Vzz is the tensor's principal value of largest size. A coupling is the size of eQVzz/h, for the isotope's tabulated quadrupole moment Q (Stone, IAEA, INDC(NDS)-0833, 2021). A site's number counts its element's sites in the structure's order."], "caution": "Some of these results are doubtful; see the notes after them.", "values": {"sites": {"Y1": {"Vzz_1e21_V_per_m2": 4.2, "asymmetry": 0.02}, "Y2": {"Vzz_1e21_V_per_m2": 2.76, "asymmetry": 0.95}, "Y3": {"Vzz_1e21_V_per_m2": 6.14, "asymmetry": 0.17}, "Mg1": {"Vzz_1e21_V_per_m2": -1.17, "asymmetry": 0.04, "isotope": "25Mg", "quadrupole_coupling_size_MHz": 5.65, "highest_NQR_line_MHz": 1.69}, "Mg2": {"Vzz_1e21_V_per_m2": 0.36, "asymmetry": 0.73, "isotope": "25Mg", "quadrupole_coupling_size_MHz": 1.75, "highest_NQR_line_MHz": 0.483}, "Mg3": {"Vzz_1e21_V_per_m2": 0.87, "asymmetry": 0.2, "isotope": "25Mg", "quadrupole_coupling_size_MHz": 4.18, "highest_NQR_line_MHz": 1.24}, "Mg4": {"Vzz_1e21_V_per_m2": -0.24, "asymmetry": 0.44, "isotope": "25Mg", "quadrupole_coupling_size_MHz": 1.17, "highest_NQR_line_MHz": 0.339}, "Mg5": {"Vzz_1e21_V_per_m2": -0.52, "asymmetry": 0.83, "isotope": "25Mg", "quadrupole_coupling_size_MHz": 2.48, "highest_NQR_line_MHz": 0.675}, "Mg6": {"Vzz_1e21_V_per_m2": -0.77, "asymmetry": 0.55, "isotope": "25Mg", "quadrupole_coupling_size_MHz": 3.68, "highest_NQR_line_MHz": 1.05}, "Mg7": {"Vzz_1e21_V_per_m2": -0.95, "asymmetry": 0.4, "isotope": "25Mg", "quadrupole_coupling_size_MHz": 4.57, "highest_NQR_line_MHz": 1.33}, "Mg8": {"Vzz_1e21_V_per_m2": -0.97, "asymmetry": 0.12, "isotope": "25Mg", "quadrupole_coupling_size_MHz": 4.67, "highest_NQR_line_MHz": 1.4}, "Cu1": {"Vzz_1e21_V_per_m2": -1.42, "asymmetry": 0.29, "Vzz_axis": "along c", "isotope": "63Cu", "quadrupole_coupling_size_MHz": 7.54, "highest_NQR_line_MHz": 3.82}, "Cu2": {"Vzz_1e21_V_per_m2": -1.13, "asymmetry": 0.24, "Vzz_axis": "towards a neighbouring Mg", "isotope": "63Cu", "quadrupole_coupling_size_MHz": 6.0, "highest_NQR_line_MHz": 3.03}, "Cu3": {"Vzz_1e21_V_per_m2": -1.8, "asymmetry": 0.3, "Vzz_axis": "towards a neighbouring Mg", "isotope": "63Cu", "quadrupole_coupling_size_MHz": 9.55, "highest_NQR_line_MHz": 4.85}}}, "structure": {"cell": {"a": 4.07, "b": 19.167, "c": 25.705}, "sites": [["Y", "4c", 0, 0.445, 0.25], ["Y", "8f", 0, 0.3252, 0.6436], ["Y", "8f", 0, 0.485, 0.1064], ["Mg", "4a", 0, 0, 0], ["Mg", "4c", 0, 0.1931, 0.25], ["Mg", "4c", 0, 0.8064, 0.25], ["Mg", "8f", 0, 0.0542, 0.1893], ["Mg", "8f", 0, 0.1497, 0.5712], ["Mg", "8f", 0, 0.2326, 0.0456], ["Mg", "8f", 0, 0.3154, 0.1576], ["Mg", "8f", 0, 0.3832, 0.5171], ["Cu", "4c", 0, 0.6005, 0.25], ["Cu", "8f", 0, 0.0927, 0.6706], ["Cu", "8f", 0, 0.0958, 0.0856]], "relaxed_in": "r²SCAN", "starting_structure": "a calculated one from the Materials Project"}, "ground_state": {"method": "r²SCAN", "program": "dft", "energy_above_hull_meV_per_atom": 0, "magnetic_order": "none"}, "notes_on_the_results": {"notes": ["At Cu2, a coarser mesh of k-points changes the gradient by 6%.", "At Cu3, a coarser mesh of k-points changes the gradient by 5%.", "By Löwdin's projections, Cu1's d orbitals hold 9.80 electrons, and dxy + dx²−y² − (dxz + dyz)/2 − dz² is +0.01, with z along the axis of Vzz; Cu2's d orbitals hold 9.77 electrons, and dxy + dx²−y² − (dxz + dyz)/2 − dz² is −0.02, with z along the axis of Vzz; Cu3's d orbitals hold 9.77 electrons, and dxy + dx²−y² − (dxz + dyz)/2 − dz² is −0.03, with z along the axis of Vzz. These counts move charge from anions to cations, so they compare only between sites with like neighbours, and to about 0.03 electron. A positive imbalance makes Vzz more positive, but uneven p orbitals, which aren't counted, often outweigh it.", "At Y1, Y2, Y3, Mg1, Mg2, Mg3, Mg4, Mg5, Mg6, Mg7 and Mg8, a coarser mesh of k-points may change the gradient by up to a quarter, or by 0.04 × 10²¹ V/m² where it is small.", "Where the asymmetry is near 1, Vzz's sign and axis say little."]}, "run_times": {"this_property": ["r²SCAN single point with electric field gradients, 2 runs (46 atoms): 74 s (80 k-points) and 2.1 min (160 k-points) on 16 vCPUs.", "r²SCAN single point (46 atoms, 90 k-points): 2.0 min on 16 vCPUs (AMD EPYC).", "Together these used 85 vCPU-minutes."]}}